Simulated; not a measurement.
{"formula": "PbLa2F8", "space_group": "C2/m", "property": "orbital make-up of the electronic states", "method": {"name": "r²SCAN, with Löwdin's projections of the states", "program": "our DFT code", "known_error": "In our tests on 61 crystals, our DFT code and VASP agreed within 0.05 eV on a centre and 1 point on a share nine times in ten, but another choice of orbitals often changes a share by 10 to 60% of itself, and typically moves a centre by 0.1 eV, or by 0.3 for an early metal's d and 0.7 for a metal's p."}, "notes": ["Our DFT code projects the states on free atoms' orbitals, made orthogonal by Löwdin's method, and our own script averages over energy, so counts and shares are approximate.", "A shell's centre is the mean energy of the middle 80% of its filled states, over all its element's atoms, and its marks are the means around their 10% and 90% points. Its count includes its share of the bonds, so a formally empty shell has one too.", "What a shell has below the lowest energy that is counted, as in the 2s bands of N, O and F, is left out, so its count can be short.", "Energies are from the valence-band top, and states are counted down to −12 eV, or −17 for Pb 6s. A shell may have gaps between its marks, so its centre is a mean and needn't be a level. Weight in a distant band can pull a mark far out, and the centre too.", "The shares of the highest filled and the lowest empty state are means over any states that are degenerate with them. Those within 0.3 eV can differ, since a flatter band nearby can outweigh that state.", "The rest of the states lies in shells that aren't named, such as most elements' outer s, or in no orbital, as between the atoms. Most metals' empty p shells aren't projected on, so their neighbours' counts and shares take in part of that weight.", "The d shell of La is wide enough to take in part of the neighbours' states, so its weight in the filled states can be too high.", "The f shell of La is empty in the free atom, so its count is mixed in from other states, and its weight in the filled states depends much on the projection.", "r²SCAN puts the empty f levels of La too low, so their share of the lowest empty states can be too high.", "These states are calculated without spin–orbit coupling, which would split Pb 6p.", "The remaining notes are on the crystal's structure and ground state.", "Without spin–orbit coupling, the gap in r²SCAN of a halide of Tl or Pb is typically about 10% too narrow.", "With spin–orbit coupling a gap in r²SCAN is usually too narrow, so it needn't be nearer the real one than the gap without."], "values": {"filled_shells": {"Pb 6s": {"electrons_per_atom": 1.9, "centre_eV": -3.93, "lower_mark_eV": -6.0, "upper_mark_eV": -0.1}, "Pb 6p": {"electrons_per_atom": 0.6, "centre_eV": -3.19, "lower_mark_eV": -3.9, "upper_mark_eV": -2.2}, "La 5d": {"electrons_per_atom": 0.9, "centre_eV": -3.1, "lower_mark_eV": -3.9, "upper_mark_eV": -2.0}, "La 4f": {"electrons_per_atom": 0.2, "centre_eV": -2.36, "lower_mark_eV": -3.4, "upper_mark_eV": -1.4}, "F 2p": {"electrons_per_atom": 5.5, "centre_eV": -2.33, "lower_mark_eV": -3.6, "upper_mark_eV": -1.4}}, "shares_within_0.3_eV_of_the_valence_band_top_percent": {"F 2p": 62, "Pb 6s": 34, "La 5d": 1, "La 4f": 1, "the rest": 2}, "shares_within_0.3_eV_of_the_conduction_band_bottom_percent": {"La 4f": 94, "Pb 6p": 3, "La 5d": 2, "F 2p": 1, "the rest": 1}, "shares_of_the_highest_filled_state_percent": {"F 2p": 62, "Pb 6s": 36, "La 4f": 1, "the rest": 1}, "shares_of_the_lowest_empty_state_percent": {"Pb 6p": 44, "La 4f": 37, "F 2p": 5, "the rest": 14}}, "structure": {"cell": {"a": 14.453, "b": 4.025, "c": 5.911, "beta": 112.4}, "sites": [["Pb", "2a", 0, 0, 0], ["La", "4i", 0.3281, 0, 0.3262], ["F", "4i", 0.0995, 0, 0.4555], ["F", "4i", 0.176, 0, 0.9542], ["F", "4i", 0.2927, 0, 0.688], ["F", "4i", 0.4735, 0, 0.229]], "relaxed_in": "r²SCAN", "starting_structure": "a calculated one from the Materials Project"}, "ground_state": {"method": "r²SCAN", "program": "our DFT code", "energy_above_hull_meV_per_atom": 22, "magnetic_order": "none"}, "notes_on_the_results": {"notes": ["The remaining notes are on the crystal's structure and ground state.", "The crystal's relaxation began in space group P1 with 11 atoms in the primitive cell, and ended within 0.03 Å of the higher symmetry of space group C2/m."]}, "run_times": {"this_property": ["Our DFT code, r²SCAN single point with density of states (11 atoms, 245 k-points, 2,250-point k-mesh for the density of states): 67 s on 16 vCPUs (Intel Xeon)."]}}